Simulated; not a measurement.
{"fragment": "I", "formula": "I", "covered_by": "Si*, 24 in the cell, or 15.7 a nm²", "face": "TaSi₂(10-12)", "about": "Part of a network of reactions for the thermal atomic layer deposition of TaSi2 on itself. The slab was cut from the crystal at rev-vdW-DF2's lattice (a = 4.800, c = 6.586 Å), and is 7.6 Å thick, with its lowest 52% of atoms held and Si outermost. In rev-vdW-DF2 it had the lowest surface energy of 24 endings of 6 low-index faces that aren't polar, each in its smallest cell, at chemical potentials midway between those of the film's equilibria with its two neighbouring solids. In rev-vdW-DF2's tests of this slab with Cl, CO and an adatom, a finer k-mesh than the energies' moved an energy of adsorption by up to 0.009 eV (0.6%), a wider cell (where the site was the same) by 0.01 eV (0.7%), and more held layers by 0.06 eV (3.8%), where the percentages are of those energies' mean size.", "method": "Plane-wave PAW DFT in our DFT code. rev-vdW-DF2 made the structures and vibrations, from starts that learned potentials proposed, and r²SCAN+rVV10, optB88-vdW and RPBE are single points on those structures. optB88-vdW is close kin to rev-vdW-DF2, so their agreement shows little. RPBE has no dispersion, so it binds large fragments too weakly, to the slab and to each other. A star marks what is adsorbed. Energies are electronic, with no zero-point energy unless they say so. PET-MAD ran with D3 dispersion. The slab is Ta27Si60, with its lowest 45 atoms held, in a cell of 1.53 nm² by 25 Å, with a dipole correction. Its k-mesh is 2×2 shifted for structures and 3×3 shifted for energies, which are extrapolated from a Gaussian smearing of 0.2 eV. Each energy had a search for lower electronic states. rev-vdW-DF2's also tested for a magnet, and the other methods have spin only where it found one. In a bond or a structure the slab's atoms are marked (s) and the layer's (l), and z is from the slab's highest atom under the layer alone. Atoms count as bonded within 1.22 times the sum of their covalent radii plus 0.1 Å, and hollows of different stacking aren't told apart. Wavenumbers are with the slab held still, so by the reduced mass the stretch of a bond to one of its atoms is too low, by up to about half where that atom is much the lighter. The layer is held still too, so the stretch of a heavy atom's bond to one of its light atoms can be several times too low. The layer serves as the surface. Its atoms stay near their places in the lowest arrangement found in which all touch the slab, and none of the slab's moves by over about 1.8 Å. Each energy is taken against that layer alone. Whatever the equation names is added to the whole layer. Whether such a layer would form, or last at a process's temperature, isn't tested here.", "the_layer_alone_in_rev-vdW-DF2": {"copies_by_their_bonds": {"Si to 1 Si": 7, "Si to 1 Si and 1 Ta": 4, "Si to 2 Si and 1 Ta": 4, "Si to 3 Si and 1 Ta": 3, "no bond to the slab": 2, "Si to 1 Si and 2 Ta": 2, "Si to 3 Si and 2 Ta": 1, "Si to 2 Si and 2 Ta": 1}, "contacts_of_bonding_length_between_copies": {"Si–Si": 36}, "it_rebuilds_the_face": "It moves atoms of the slab by up to about 1.6 Å."}, "known_errors": ["Against 9 binding energies of H, O and small molecules on Ru, Rh and Ir, derived from measurements, the mean absolute error was 0.33 eV (29% of the mean size) in rev-vdW-DF2, 0.49 (43%) in r²SCAN+rVV10, 0.33 (29%) in optB88-vdW and 0.29 (25%) in RPBE. In rev-vdW-DF2, all of them were too strong. RPBE's error is mostly that of NH₃ and two alkanes, which it binds too weakly or not at all. In rev-vdW-DF2, 7 differences between them of over 0.2 eV (0.61 on average) were 25% off, and 100% had the right sign. So rev-vdW-DF2 missed our pass mark (0.2 eV and 25%, with differences under 50% off and 85% right in sign). Trends between faces are barely tested. No measured case had a halogen, a precursor or a large ligand, or was on Mo or a compound.", "That check is of clean faces. Among spectators only two values were checked, water's binding among O on Ru and CO's barrier to burning among O on Rh (with 0.44 of a layer, against the measured 0.5), and the mean absolute error was 0.18 eV (20% of the mean size) in rev-vdW-DF2, 0.33 (37%) in r²SCAN+rVV10, 0.18 (21%) in optB88-vdW and 0.27 (30%) in RPBE. These are too few for a pass.", "A lower arrangement may exist. A fragment that is no step's reactant has seldom had such a start.", "Of 161 random states and tops on covered faces, a search twice as long from another seed found one lower by over 0.1 eV for 29 (18%), by 1.12 eV at most, and only a higher one for 25. It found one for 1 of the 2 that had none.", "In 14 random cases with no spin in the narrower cells, VASP's r²SCAN+rVV10 gave the saddles' heights over their two ends within 0.008 eV of this program's on average (1.0% of their mean size), and 0.04 eV at worst."], "search": "The learned potential PET-MAD relaxed 32 starts. Another learned potential relaxed the lowest again, with more starts. DFT relaxed 5 of the proposed structures. The given state is from one that was taken from the path of a step.", "reaction": "I(g) → I*", "its_energy_eV": {"covered": {"rev-vdW-DF2": -2.58, "r²SCAN+rVV10": -2.67, "optB88-vdW": -2.51, "RPBE": -2.06, "range": "0.61 eV, 25% of their mean size (0.16 eV without RPBE)", "signs": "agree"}, "clean": {"rev-vdW-DF2": -2.78, "r²SCAN+rVV10": -2.81, "optB88-vdW": -2.75, "RPBE": -2.03}}, "rise_from_the_clean_face_eV": {"rev-vdW-DF2": 0.19, "r²SCAN+rVV10": 0.14, "optB88-vdW": 0.24, "RPBE": -0.03, "range": "0.27 eV, 180% of their mean size (0.10 eV without RPBE)", "signs": "too near zero to tell"}, "in_rev-vdW-DF2": {"bonded": "I to 1 Si", "bonded_on_the_clean_face": "I to 1 Si and 2 Ta", "bonds_to_the_slab_Å": {"I1–Si(l)": [2.5]}, "bader_charge_e": -0.45, "work_function_eV": {"the_layer_alone": 4.64, "with_it": 4.63}, "structure_Å": "I1 0.00 0.00 3.78; Si(l) -1.11 0.79 1.68"}, "doubts": ["Some of these results are doubtful; see the notes after them."], "notes_on_the_results": {"doubts": ["I* moves distant atoms of the slab or the layer by up to 0.74 Å, so its energy may include a change of the face itself.", "I* on the clean face moves an atom of the slab by 1.39 Å, so it doesn't simply lie on the face as that was cut.", "The layer itself may not last. In rev-vdW-DF2 a structure of it in which a copy rose out of contact with the slab lay 0.34 eV lower, and was set aside."]}, "run_times": ["a search for a fragment's layers with the learned potential PET-MAD (120 atoms): 3,167 s on 16 vCPUs (AMD EPYC).", "anneals by molecular dynamics, and relaxations with a learned potential, and not DFT (111 atoms): 125 s on one shared H100.", "relaxations with a learned potential, and not DFT, 2 runs (111 to 112 atoms): 2 to 6 s each on one shared H100.", "rev-vdW-DF2 relaxation of a slab in our DFT code, 10 runs (111 to 112 atoms): 98 to 281 s each on 16 vCPUs (AMD EPYC).", "rev-vdW-DF2 single point on a slab in our DFT code, with a search for lower electronic states, 6 runs (111 to 112 atoms): 80 to 619 s each on 16 vCPUs (AMD EPYC, Intel Xeon).", "a search for a fragment's poses with the learned potential PET-MAD (112 atoms): 115 s on 16 vCPUs (AMD EPYC).", "r²SCAN+rVV10 single point on a slab in our DFT code, with a search for lower electronic states, 3 runs (111 to 112 atoms): 198 to 638 s each on 16 vCPUs (AMD EPYC, Intel Xeon).", "optB88-vdW single point on a slab in our DFT code, with a search for lower electronic states, 3 runs (111 to 112 atoms): 64 to 151 s each on 16 vCPUs (AMD EPYC, Intel Xeon).", "RPBE single point on a slab in our DFT code, with a search for lower electronic states, 3 runs (111 to 112 atoms): 46 to 93 s each on 16 vCPUs (AMD EPYC, Intel Xeon).", "rev-vdW-DF2 force constants of an adsorbate by finite differences in our DFT code (112 atoms): 193 s on 16 vCPUs (Intel Xeon)."]}